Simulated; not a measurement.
{"formula": "Nb5Si3", "space_group": "I4/mcm", "property": "electric field gradients and quadrupole couplings", "method": {"name": "r²SCAN", "program": "dft", "known_error": "In our tests on 74 crystals, 83 quadrupole couplings of various elements lay typically 10% from the measured ones, and within 25% four times in five, though small ones can be far off."}, "notes": ["The gradients are for atoms at rest. Vzz is the tensor's principal value of largest size. A coupling is the size of eQVzz/h, for the isotope's tabulated quadrupole moment Q (Stone, IAEA, INDC(NDS)-0833, 2021). A site's number counts its element's sites in the structure's order."], "caution": "Some of these results are doubtful; see the notes after them.", "structure": {"cell": {"a": 6.586, "c": 11.882}, "sites": [["Nb", "4c", 0, 0, 0], ["Nb", "16l", 0.1664, 0.6664, 0.1487], ["Si", "4a", 0, 0, 0.25], ["Si", "8h", 0.3713, 0.8713, 0]], "relaxed_in": "r²SCAN", "starting_structure": "a measured one from the Crystallography Open Database"}, "values": {"sites": {"Nb1": {"Vzz_1e21_V_per_m2": 4.56, "asymmetry": 0.0, "Vzz_axis": "along c", "isotope": "93Nb", "quadrupole_coupling_size_MHz": 35.3, "highest_NQR_line_MHz": 5.88}, "Nb2": {"Vzz_1e21_V_per_m2": -3.34, "asymmetry": 0.68, "Vzz_axis": "towards a neighbouring Nb", "isotope": "93Nb", "quadrupole_coupling_size_MHz": 25.8, "highest_NQR_line_MHz": 4.14}, "Si1": {"Vzz_1e21_V_per_m2": 1.44, "asymmetry": 0.0}, "Si2": {"Vzz_1e21_V_per_m2": 2.21, "asymmetry": 0.49}}}, "ground_state": {"method": "r²SCAN", "program": "dft", "energy_above_hull_meV_per_atom": 0, "magnetic_order": "none"}, "notes_on_the_results": {"notes": ["By Löwdin's projections, Nb1's d orbitals hold 4.39 electrons, and dxy + dx²−y² − (dxz + dyz)/2 − dz² is +0.11, with z along the axis of Vzz; Nb2's d orbitals hold 4.38 electrons, and dxy + dx²−y² − (dxz + dyz)/2 − dz² is −0.11, with z along the axis of Vzz. These counts move charge from anions to cations, so they compare only between sites with like neighbours, and to about 0.03 electron. A positive imbalance makes Vzz more positive, but uneven p orbitals, which aren't counted, often outweigh it.", "At Si1 and Si2, a coarser mesh of k-points may change the gradient by up to a quarter, or by 0.04 × 10²¹ V/m² where it is small.", "The remaining notes are on the crystal's structure and ground state.", "Learned potentials relaxed some other structures of this formula and put them higher, and DFT didn't calculate them, so one may still be lower."]}, "run_times": {"this_property": ["r²SCAN single point with electric field gradients, 2 runs (16 atoms): 5 s (432 k-points) and 10 s (800 k-points) on 16 vCPUs.", "r²SCAN single point (16 atoms, 432 k-points): 6 s on 16 vCPUs (AMD EPYC).", "Together these used 5.6 vCPU-minutes."]}}